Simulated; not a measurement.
{"film": "silicon-rich hydrogenated amorphous silicon nitride (SiN:H) with 13% H", "guest": "Ga", "method": "Plane-wave PAW DFT in our DFT code, at Γ, in fixed periodic cells with one added atom of the guest. Many starts were proposed by a learned potential, and r²SCAN found every structure here, with a cutoff of 330 eV, coarse grids and a held total spin. Energies are single points at those structures, with a free spin and the program's search for lower electronic states, in r²SCAN, r²SCAN+rVV10 and PBEsol at 570 eV, and in HSE06 and DD-PBE0 at 510 eV. (The cutoffs are smooth, and the program's warnings quote their upper ends, 10% higher.) Another method may prefer another site, spin or path than r²SCAN's. DD-PBE0 is PBE0 with 1/ε∞ of exact exchange, here 0.25. A full shell with a wide gap was tested for a magnetic state only in r²SCAN. There is no spin–orbit coupling, and no thermal or zero-point term. A cell's highest filled and lowest empty Kohn–Sham levels are given where they lie at the guest, shifted for its images, which can put them outside the gap.", "cells": "The film is modelled by 5 periodic cells, with no surface, which were chosen from 12 for a low energy and a wide gap. Each was built from chosen groups, with no dangling bond, by Wooten, Winer and Weaire's bond switching on our own rough springs, at a chosen 2.6 g/cm³, so its chemistry is assumed, and a deposited film has more defects. The learned potential PET-MAD-S 1.6 then relaxed each, with or without a brief anneal, and kept whichever of 50 or more local disturbances lowered it, and r²SCAN+rVV10 relaxed it to zero stress. This record uses 2 of them.", "check_against_measurements": "We found no measured energy of solution or charge level to check these against. Ten ions' bonds in silica, two silicate glasses and As₂Se₃ were a mean of 3.7% from those in X-ray absorption, and mostly too long, which missed our mark of 3%. The measured ions have compensating charges nearby, which these lack, and six are in a glass of another composition.", "known_errors": "Cells scatter by a median 0.14 eV, and in 10 trials another seed's first search moved the stablest energy by a mean of 0.15 eV (each about 6% of a typical one), and at worst by 0.65 eV. In cells four times as large, 9 energies at charge +1 moved by a mean of 0.02 eV (about 1%), 16 at +2 by 0.10 eV (2%), and 10 at higher charges by 0.25 eV (5%), and at worst by 0.53 eV. About a tenth of charged sites have a potential that is centred away from the guest, and can be further off. VASP's r²SCAN, at the same structures, differed from 21 energies of solution by a mean of 0.04 eV (1.5%). A search twice as hard found a site over 0.1 eV lower for 16 of 81 charges, and ended that much higher for 3. Real films have rarer and deeper sites, and other defects, than a few small cells do, and their density may differ.", "film_alone": {"atoms_in_a_cell": {"Si": 52, "N": 56, "H": 16}, "density_g_per_cm3": 2.63, "r²SCAN_permittivity_at_Γ_as_a_median_of_three_cells": {"static": 7.06, "optical": 4.07}, "gap_at_Γ_eV": {"r²SCAN": 2.62, "r²SCAN+rVV10": 2.59, "PBEsol": 2.21, "HSE06": 3.29, "DD-PBE0": 4.03}, "flaws_summed_over_these_cells": {"Si with 3 bonds": 2}}, "definitions": "An energy of solution is that of moving one atom from its own crystal (orthorhombic (α) Ga, relaxed in each semilocal method on a dense mesh), or from the vacuum, to the lowest site found in a cell. Any electrons go to or from the middle of that method's gap. A real contact sets another Fermi level, and each eV higher adds the charge × 1 eV, so a negative energy needn't mean that the metal dissolves. A charge is the whole cell's, and needn't be the guest's oxidation state. Its images are corrected by Kumagai and Oba's scheme. Charges from 0 to +3 were tried. A learned potential relaxed over 100 starts in a cell, in its voids and its bonds, and at each charge r²SCAN relaxed the lowest few and some others. The guest replaces no atom, so a slow reaction with the film could end lower. A charge has values only if r²SCAN leaves no loose electron, hole or spin in the film in at least half of the cells, though the film's own bonds may take up or give a pair of electrons. A level under 0 or over the gap lies in a band. Two of the film's atoms count as bonded up to 0.33 Å over their covalent radii's sum, unless both are Si, Ge, B or P and they share two or more N, O or C neighbours. A bond is listed as broken or made only if their distance also changes by over 0.5 Å, and a metal's contacts with metals, Si or Ge aren't listed.", "stablest_charge_at_mid-gap": {"r²SCAN": "+1", "r²SCAN+rVV10": "+1", "PBEsol": "+1", "HSE06": "+1", "DD-PBE0": "+1"}, "its_mean_energy_of_solution_eV": {"from_its_crystal": {"r²SCAN": 1.39, "r²SCAN+rVV10": 1.23, "PBEsol": 1.22}, "from_the_free_atom": {"r²SCAN": -1.45, "r²SCAN+rVV10": -1.8, "PBEsol": -1.84, "HSE06": -1.31, "DD-PBE0": -1.32}}, "references'_moments_μB": {"the_free_atom": 1.0}, "mean_charge_levels_over_the_valence_edge_eV": {"r²SCAN": {"+3/+1": -0.57, "+1/0": 1.71}, "r²SCAN+rVV10": {"+3/+1": -0.57, "+1/0": 1.69}, "PBEsol": {"+3/+1": -0.59, "+1/0": 1.56}, "HSE06": {"+3/+1": -0.15, "+1/0": 2.23}, "DD-PBE0": {"+3/+1": 0.22, "+1/0": 2.6}}, "methods_agree_on": {"the_stablest_charge": true, "the_sign_from_its_crystal": true, "the_sign_from_the_free_atom": true}, "by_charge": {"0": {"mean_from_its_crystal_eV": {"r²SCAN": 1.8, "r²SCAN+rVV10": 1.63, "PBEsol": 1.67}, "mean_from_the_free_atom_eV": {"r²SCAN": -1.04, "r²SCAN+rVV10": -1.4, "PBEsol": -1.39, "HSE06": -0.73, "DD-PBE0": -0.73}, "r²SCAN_lowest_sites": {"cell 1": {"from_its_crystal_eV": 1.87, "film's_bonds_changed": "none", "neighbours_Å": "Si 2.66", "cell's_moment_μB": 1.0, "guest's_Hirshfeld_moment_μB": 0.36, "highest_filled_level": {"over_the_film's_valence_edge_eV": 1.08, "share_on_the_guest": 0.33}, "atoms_within_3.6_Å_of_the_guest_xyz": "H -1.30 -1.09 1.73; N -1.49 -2.03 -0.59; N 1.09 -2.35 0.19; Si -0.71 -1.32 -2.20; H -0.51 2.17 -1.59; H -1.21 1.29 2.49; Si -0.49 -3.15 0.18; H -0.51 0.96 -3.06; N 0.90 -2.06 -2.56; Si 1.91 -2.21 1.76; N -0.87 0.05 -3.32; Si -0.72 -2.02 2.73; H 2.08 2.13 -1.83; N 0.91 -1.54 3.03; Si 1.92 -2.70 -1.31"}, "cell 2": {"from_its_crystal_eV": 1.73, "film's_bonds_changed": {"broken": {"Si–N": 1}}, "neighbours_Å": "N 2.21, Si 2.58", "cell's_moment_μB": 1.0, "guest's_Hirshfeld_moment_μB": 0.3, "atoms_within_3.6_Å_of_the_guest_xyz": "N -1.28 1.70 -0.58; Si -0.87 -1.70 -1.73; H -1.57 -0.80 1.93; N 1.26 1.49 -1.74; H 0.07 2.20 1.52; H 0.73 -1.74 1.96; Si -0.49 1.73 -2.22; Si -2.88 0.90 -0.59; N 0.68 -2.52 -1.62; Si -0.65 3.01 0.51; N -0.94 0.56 -3.28; N -2.02 -2.70 -0.76; Si 2.04 2.73 -0.72; Si 2.18 -1.94 1.91; N 2.94 -0.42 1.92"}}}, "+1": {"mean_from_its_crystal_eV": {"r²SCAN": 1.39, "r²SCAN+rVV10": 1.23, "PBEsol": 1.22}, "mean_from_the_free_atom_eV": {"r²SCAN": -1.45, "r²SCAN+rVV10": -1.8, "PBEsol": -1.84, "HSE06": -1.31, "DD-PBE0": -1.32}, "r²SCAN_lowest_sites": {"cell 1": {"from_its_crystal_eV": 1.49, "charge_correction_in_that_eV": 0.23, "film's_bonds_changed": "none", "neighbours_Å": "N 2.43", "cell's_moment_μB": 0, "atoms_within_3.6_Å_of_the_guest_xyz": "H 0.16 -1.65 1.76; N -2.20 -0.45 -0.95; N -0.57 1.41 -2.02; N -0.52 2.53 0.52; H 0.97 -0.62 -2.56; Si 0.85 0.84 -2.82; Si -0.56 2.91 -1.17; Si -2.13 0.67 -2.38; Si 0.85 -1.17 2.98; N -2.62 1.09 1.74; Si -3.29 0.02 0.51; N 2.30 1.58 -2.23; N 2.32 2.70 0.36"}, "cell 2": {"from_its_crystal_eV": 1.29, "charge_correction_in_that_eV": 0.21, "film's_bonds_changed": {"broken": {"N–H": 1}}, "neighbours_Å": "H 1.54, N 1.85, N 2.08, N 2.09", "cell's_moment_μB": 0, "atoms_within_3.6_Å_of_the_guest_xyz": "H 0.34 -1.08 1.04; N 1.24 1.36 -0.20; N -0.80 -0.71 -1.78; N -1.61 1.01 0.88; Si -2.41 -0.55 1.44; Si 1.42 2.26 1.23; Si -0.15 -2.36 -1.90; Si 1.60 1.98 -1.71; Si -0.84 2.15 2.05; N 1.30 0.66 -2.76; N -0.55 -3.06 -0.38; Si -0.24 0.25 -3.24; Si -2.72 1.82 -0.40; Si -2.17 -2.56 0.11; Si -2.56 -0.83 -2.06; N 1.54 -2.21 -2.11; H 2.97 0.61 1.75; N 2.37 1.27 2.25; N -3.36 0.34 -1.13"}}}, "+3": {"mean_from_its_crystal_eV": {"r²SCAN": 5.15, "r²SCAN+rVV10": 4.96, "PBEsol": 4.6}, "mean_from_the_free_atom_eV": {"r²SCAN": 2.31, "r²SCAN+rVV10": 1.93, "PBEsol": 1.54, "HSE06": 2.27, "DD-PBE0": 2.27}, "r²SCAN_lowest_sites": {"cell 1": {"from_its_crystal_eV": 5.24, "charge_correction_in_that_eV": 1.71, "film's_bonds_changed": {"broken": {"Si–Si": 1}, "made": {"Si–N": 1}}, "neighbours_Å": "N 2.38", "cell's_moment_μB": 0, "atoms_within_3.6_Å_of_the_guest_xyz": "N -2.17 -0.39 -0.89; N -0.53 1.43 -2.03; H 0.11 -1.79 1.80; N -0.49 2.47 0.51; H 0.99 -0.62 -2.54; Si 0.89 0.84 -2.79; Si -0.53 2.91 -1.16; Si -2.11 0.71 -2.34; Si -3.27 0.08 0.56; Si 0.86 -1.32 2.98; N -2.62 1.17 1.79; Si 0.96 3.18 1.20; N 2.38 2.67 0.33"}, "cell 2": {"from_its_crystal_eV": 5.06, "charge_correction_in_that_eV": 1.67, "film's_bonds_changed": {"broken": {"Si–Si": 1}, "made": {"Si–N": 1}}, "neighbours_Å": "H 2.04", "cell's_moment_μB": 0, "atoms_within_3.6_Å_of_the_guest_xyz": "H 1.10 -1.44 0.92; H -1.27 -1.57 1.05; H 2.18 0.26 -1.19; H -0.91 1.34 1.97; N 0.05 1.23 2.32; N -1.84 -1.21 -2.16; H 1.74 2.57 0.03; H -0.74 2.31 -1.97; N 1.05 3.13 0.51; Si 1.86 -1.99 2.15; Si -2.14 -2.69 0.55"}}}}, "charges_with_no_value": {"+2": "In r²SCAN a hole lies in the film, or in a new bond between its anions, in most or all of the cells."}, "doubts": ["Some of these results are doubtful; see the notes after them."], "notes_on_the_results": {"doubts": ["At charge +3 in cell 1, in r²SCAN, r²SCAN+rVV10 and PBEsol, a hole lies in the film, or in a new bond between its anions."]}, "run_times": ["the guest's starting places, by geometry alone, 2 runs: 14 s each on 4 vCPUs (AMD EPYC).", "relaxations with a learned potential, and not DFT, 16 runs (125 atoms): 6 to 27 s each on one shared H100.", "relaxations at each charge, in r²SCAN at the searches' cutoff, in our DFT code, 2 runs (125 atoms): 1,497 to 1,889 s each on 8 vCPUs (Intel Xeon).", "single points in r²SCAN, then r²SCAN+rVV10, then PBEsol, with the search for lower states, in our DFT code, 8 runs (124 to 125 atoms): 68 to 717 s each on 8 vCPUs (AMD EPYC, AMD EPYC 9755, Intel Xeon).", "single points in HSE06, then DD-PBE0, with the search for lower states, in our DFT code, 2 runs (124 atoms): 13 to 14 s each on one H200.", "single points in HSE06, then DD-PBE0, with the search for lower states, in our DFT code, 6 runs (125 atoms): 15 to 40 s each on one H100.", "relaxations of the film with the guest taken out, in r²SCAN at the searches' cutoff, in our DFT code, 2 runs (124 atoms): 187 to 276 s each on 4 vCPUs (AMD EPYC, AMD EPYC 9755).", "the free atom in r²SCAN, in our DFT code (1 atoms): 166 s on 8 vCPUs (AMD EPYC).", "the free atom in r²SCAN+rVV10, in our DFT code (1 atoms): 173 s on 8 vCPUs (AMD EPYC).", "the free atom in PBEsol, in our DFT code (1 atoms): 154 s on 8 vCPUs (AMD EPYC).", "the free atom in HSE06, in our DFT code (1 atoms): 164 s on 8 vCPUs (AMD EPYC).", "the free atom in DD-PBE0, in our DFT code (1 atoms): 158 s on 8 vCPUs (AMD EPYC).", "the guest's own crystal, relaxed in r²SCAN, in our DFT code (4 atoms): 36 s on 8 vCPUs (AMD EPYC).", "the guest's own crystal, relaxed in r²SCAN+rVV10, in our DFT code (4 atoms): 31 s on 8 vCPUs (AMD EPYC).", "the guest's own crystal, relaxed in PBEsol, in our DFT code (4 atoms): 22 s on 8 vCPUs (AMD EPYC)."]}